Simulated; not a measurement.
{"formula": "CoSeO3·H2O", "space_group": "P2_1/c", "property": "Bader charges", "method": {"name": "r²SCAN+U+rVV10 (U = 2.3 eV on Co), with Bader's analysis of the density", "program": "our DFT code", "known_error": "In our tests on over 100 crystals, our DFT code's and VASP's mean charges of an element differed by 0.01 e in the median, and by about 0.3 e at most, in perchlorates, where our DFT code's match a calculation with all the electrons."}, "notes": ["Sites are numbered by element in the order of the structure's list, and are given only where an element's atoms differ by 0.05 e or more.", "A Bader charge is not an oxidation state: in a salt it's usually smaller, and in an alloy it also counts how the atoms share the space.", "Our own script averages the atoms' charges, and gives any maximum of the density on a bond between two like atoms of a non-metal or metalloid to those atoms.", "The remaining notes are on the crystal's structure and ground state.", "In our tests on oxides, the gap in r²SCAN with a U missed measured ones by 0.5 eV on average, and was about as often too wide as too narrow.", "r²SCAN+U+rVV10 can choose the wrong magnetic order, or give one to a crystal that really has none."], "structure": {"cell": {"a": 4.77, "b": 12.782, "c": 7.307, "beta": 129.36}, "sites": [["Co", "4e", 0.2038, 0.2318, 0.3835], ["H", "4e", 0.2611, 0.6104, 0.9577], ["H", "4e", 0.4477, 0.6277, 0.2238], ["Se", "4e", 0.3801, 0.5979, 0.6141], ["O", "4e", 0.047, 0.6295, 0.6205], ["O", "4e", 0.2556, 0.1737, 0.6633], ["O", "4e", 0.2988, 0.674, 0.3864], ["O", "4e", 0.5026, 0.1113, 0.3845]], "relaxed_in": "r²SCAN+U+rVV10 (U = 2.3 eV on Co)", "starting_structure": "a calculated one from the Materials Project"}, "values": {"mean_charges_e": {"Co": 1.46, "H": 0.63, "Se": 2.04, "O": -1.19}, "charges_of_unlike_sites_e": {"O1": -1.16, "O2": -1.18, "O3": -1.18, "O4": -1.24}, "mean_basin_volumes_Å3": {"Co": 9.3, "H": 1.7, "Se": 15.6, "O": 14.2}}, "ground_state": {"method": "r²SCAN+U+rVV10", "program": "our DFT code", "energy_above_hull_meV_per_atom": 8, "magnetic_order": "antiferromagnetic"}, "run_times": {"this_property": ["Our DFT code, r²SCAN+U+rVV10 single point with Bader charges (32 atoms, 112 k-points, spin-polarised): 1.8 min on 16 vCPUs (AMD EPYC)."]}}